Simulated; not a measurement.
{"formula": "Sr6AgGa", "space_group": "I4/mmm", "property": "relaxed structure and formation energy", "method": {"name": "r²SCAN", "program": "dft", "known_error": "On alloys and other crystals with few anions or none in our tests, it missed measured formation enthalpies by 0.05 eV per atom and volumes by 1.5% on average. Its competing phases and elements may have used any of our builds. Put on one zero, their energies agreed within 0.13 meV per atom in nine of ten, but about one magnetic run in fifty ended in another state."}, "notes": ["A learned potential took the relaxation's first steps, and DFT finished it. No distortion of lower symmetry was looked for, except any that an order of spins or orbitals brings, so the crystal may be unstable against one.", "The hull is built from a list of measured and predicted phases of these elements, in the same method. Most of those were relaxed by a learned potential and then loosely by DFT, which in a few left the potential's cell as it was.", "In our tests the cohesive energies of 22 transition metals missed by 0.4 eV per atom on average, and a compound carries its elements' errors in proportion.", "The states at the Fermi level are averaged over about 0.1 eV.", "A label such as Sr1 counts that element's sites, in the structure's order.", "The formation energy is relative to fcc Sr (ferromagnetic in r²SCAN, unlike the real metal; the moments lower that metal by about 8 meV per Sr atom), fcc Ag and α-Ga.", "Our list of phases has no other structure of this formula, so none was compared."], "caution": "Some of these results are doubtful; see the notes after them.", "values": {"formation_energy_eV_per_atom": -0.171, "energy_above_hull_meV_per_atom": 32, "cohesive_energy_eV_per_atom": 2.23, "band_gap_eV": 0.0, "states_at_fermi_level_per_eV_per_atom": 0.53, "unenhanced_sommerfeld_coefficient_mJ_per_K2_per_mol_of_atoms": 1.26, "density_g_per_cm3": 3.47, "volume_Å3_per_atom": 42.06, "magnetic_order": "antiferromagnetic", "kind_of_order_is_decided_in_this_method": true, "net_moment_μB_per_formula_unit": 0.0, "dimensions_of_bonding": 3, "is_polar": false, "nearest_neighbours_Å": {"Sr–Ag": 3.37, "Sr–Ga": 3.37, "Sr–Sr": 3.71}, "neighbours": {"Sr1": "12 Sr (4 at 3.98, 4 at 4.41 and 4 at 4.49 Å) [cuboctahedron]", "Sr2": "2 Ag at 3.37 Å, 2 Ga at 3.37 Å and 9 Sr at 3.71 to 4.49 Å", "Ag": "8 Sr at 3.37 Å [cube]", "Ga": "8 Sr at 3.37 Å [cube]"}, "shortest_distances_of_other_pairs_Å": {"Ag–Ga": 3.98}, "energy_above_that_mixture_meV_per_atom": 32}, "structure": {"cell": {"a": 5.632, "c": 21.216}, "sites": [["Sr", "4e", 0, 0, 0.2522], ["Sr", "8g", 0, 0.5, 0.0875], ["Ag", "2a", 0, 0, 0], ["Ga", "2b", 0, 0, 0.5]], "relaxed_in": "r²SCAN", "before_relaxation": {"source": "a calculated one from the Alexandria database", "space_group": "I4/mmm", "cell": {"a": 5.702, "c": 20.553}, "sites": [["Sr", "4e", 0, 0, 0.2517], ["Sr", "8g", 0, 0.5, 0.09], ["Ag", "2a", 0, 0, 0], ["Ga", "2b", 0, 0, 0.5]]}}, "notes_on_the_results": {"notes": ["Only some starts reach its moments, and DFT often gives such a metal moments that the real one lacks, so this one's may not be real."]}, "run_times": {"relaxation_and_ground_state": ["The learned potential PET-MAD, first guess at the structure, which DFT may not use (8 atoms): 12 s on 4 vCPUs (AMD EPYC).", "r²SCAN single point, 8 runs: from 8 s (8 atoms, 100 k-points, light settings) to 33 s (8 atoms, 144 k-points, spin-polarised, light settings) on 4 vCPUs (AMD EPYC), summing to 2.5 min.", "r²SCAN single point, 2 runs (16 atoms, spin-polarised, light settings): 32 s (64 k-points) and 35 s (72 k-points) on 16 vCPUs (AMD EPYC).", "r²SCAN relaxation, 5 runs (spin-polarised): from 19 s (16 atoms, 64 k-points, 5 steps) to 31 s (16 atoms, 243 k-points, 2 steps) on 16 vCPUs (AMD EPYC), summing to 2.1 min.", "r²SCAN single point with band energies (16 atoms, 243 k-points, bands at 57 k-points, spin-polarised): 32 s on 16 vCPUs (AMD EPYC).", "Together these used 71 vCPU-minutes."]}}